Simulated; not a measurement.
{"fragment": "Mo((CH3)3CN)2(N(CH3)2)2", "formula": "MoC12H30N4", "covered_by": "(CH3)3CN*, 4 in the cell, or 2.3 a nm²", "face": "Mo(110)", "about": "Part of a network of reactions for the thermal atomic layer deposition of Mo on itself. The slab was cut from the crystal at rev-vdW-DF2's lattice (a = 3.149 Å), and is 6.7 Å thick, with its lowest 50% of atoms held. In rev-vdW-DF2's tests of this slab with Cl, CO and an adatom, a finer k-mesh than the energies' moved an energy of adsorption by up to 0.03 eV (1.5%), a wider cell (where the site was the same) by 0.02 eV (0.8%), and more held layers by 0.02 eV (0.9%), where the percentages are of those energies' mean size. ", "method": "Plane-wave PAW DFT in our DFT code. rev-vdW-DF2 made the structures and vibrations, from starts that learned potentials proposed, and r²SCAN+rVV10, optB88-vdW and RPBE are single points on those structures. optB88-vdW is close kin to rev-vdW-DF2, so their agreement shows little. RPBE has no dispersion, so it binds large fragments too weakly, to the slab and to each other. A star marks what is adsorbed. Energies are electronic, with no zero-point energy unless they say so. PET-MAD ran with D3 dispersion. The slab is Mo100, with its lowest 50 atoms held, in a cell of 1.75 nm² by 30 Å, with a dipole correction. Its k-mesh is 2×2 shifted for structures and 3×3 for energies, which are extrapolated from a Gaussian smearing of 0.2 eV. Each energy had a search for lower electronic states. rev-vdW-DF2's also tested for a magnet, and the other methods have spin only where it found one. In a bond or a structure the slab's atoms are marked (s) and the layer's (l), and z is from the slab's highest atom under the layer alone. Atoms count as bonded within 1.22 times the sum of their covalent radii plus 0.1 Å, and hollows of different stacking aren't told apart. Wavenumbers are with the slab held still, so by the reduced mass the stretch of a bond to one of its atoms is too low, by up to about half where that atom is much the lighter. The layer is held still too, so the stretch of a heavy atom's bond to one of its light atoms can be several times too low. The layer's copies are spectators, and whatever the equation names is added to them. Every structure has that same count, which stay whole on the slab but are arranged anew, and its energy is taken against the layer alone, as its own search arranged it, which needn't be the lowest way. What is added can squeeze the spectators into the rest of a small cell, which can cost more than on a wide face at this coverage. Only a metal atom that is added, bare or in a complex, may bond to spectators, and not if one of its ligands is their like. Any other bond to one counts as another species, and so as another step. Whether such a layer would form, or last at a process's temperature, isn't tested here.", "the_layer_alone_in_rev-vdW-DF2": {"copies_by_their_bonds": {"N to 3 Mo": 4}}, "known_errors": ["Against 9 binding energies of H, O and small molecules on Ru, Rh and Ir, derived from measurements, the mean absolute error was 0.33 eV (29% of the mean size) in rev-vdW-DF2, 0.49 (43%) in r²SCAN+rVV10, 0.33 (29%) in optB88-vdW and 0.29 (25%) in RPBE. In rev-vdW-DF2, all of them were too strong. RPBE's error is mostly that of NH₃ and two alkanes, which it binds too weakly or not at all. In rev-vdW-DF2, 7 differences between them of over 0.2 eV (0.61 on average) were 25% off, and 100% had the right sign. So rev-vdW-DF2 missed our pass mark (0.2 eV and 25%, with differences under 50% off and 85% right in sign). Trends between faces are barely tested. No measured case had a halogen, a precursor or a large ligand, or was on Mo or a compound.", "In all 26 whole reactions that were checked against tabulated enthalpies (of metal halides, carbonyls and RuO₄), all four methods put the way from the gaseous precursor to the film too far uphill, by a mean 1.6 to 1.9 eV a molecule (47% to 57% of the mean size). Their spread doesn't show this error, and how it's shared among the steps is unknown.", "That check is of clean faces. Among spectators only two values were checked, water's binding among O on Ru and CO's barrier to burning among O on Rh (with 0.44 of a layer, against the measured 0.5), and the mean absolute error was 0.18 eV (20% of the mean size) in rev-vdW-DF2, 0.33 (37%) in r²SCAN+rVV10, 0.18 (21%) in optB88-vdW and 0.27 (30%) in RPBE. These are too few for a pass.", "A lower arrangement may exist. A fragment that is no step's reactant has seldom had such a start.", "Of 161 random states and tops on covered faces, a search twice as long from another seed found one lower by over 0.1 eV for 29 (18%), by 1.12 eV at most, and only a higher one for 25. It found one for 1 of the 2 that had none.", "In 14 random cases with no spin in the narrower cells, VASP's r²SCAN+rVV10 gave the saddles' heights over their two ends within 0.008 eV of this program's on average (1.0% of their mean size), and 0.04 eV at worst."], "search": "The learned potential PET-MAD relaxed 56 starts, and then 32 changes to the lowest. The starts brought the free molecule down onto the layer or into a hole in it, or took its poses from the clean face, so a lower form may lie behind a barrier. Some were set aside, as it broke up (2 starts). Another learned potential relaxed the lowest again. DFT relaxed 7 of the proposed structures. The given state is from one that was taken from the path of a step.", "reaction": "Mo((CH3)3CN)2(N(CH3)2)2(g) → Mo((CH3)3CN)2(N(CH3)2)2*", "its_energy_eV": {"covered": {"rev-vdW-DF2": -1.78, "r²SCAN+rVV10": -2.33, "optB88-vdW": -1.96, "RPBE": 3.62, "range": "5.95 eV, 246% of their mean size (0.55 eV without RPBE)", "signs": "differ, but only by RPBE's"}, "clean": {"rev-vdW-DF2": -4.68, "r²SCAN+rVV10": -5.28, "optB88-vdW": -4.69, "RPBE": -0.43}}, "rise_from_the_clean_face_eV": {"rev-vdW-DF2": 2.9, "r²SCAN+rVV10": 2.95, "optB88-vdW": 2.72, "RPBE": 4.05, "range": "1.33 eV, 42% of their mean size (0.23 eV without RPBE)", "signs": "agree"}, "entrance": {"about": "A rough estimate of what it costs to get through the layer. PET-MAD pressed the molecule through the layer onto the slab and lifted it off in several ways, and DFT relaxed only the highest point of the lowest one or two, with the height of its centre held and springs that keep its bonds from stretching far, which can raise it. A point whose layer then moved by over 0.8 Å is passed over, so the easiest way in may be lower. It lay 2.1 Å from the slab. That is no saddle, it includes any rearranging of the layer, and the factor has no entropy. In rev-vdW-DF2 it takes 0.8 eV/Å to hold it there, so it's on a steep slope, and the top lies elsewhere. The layer moved by up to 0.5 Å in that relaxation, so a point further in may lie higher.", "above_the_free_molecule_eV": {"r²SCAN+rVV10": 0.1, "optB88-vdW": 0.39, "RPBE": 5.86, "signs": "agree"}, "°C": [200, 300, 400], "log10_Boltzmann_factor": {"rev-vdW-DF2": [-6.2, -5.1, -4.3], "r²SCAN+rVV10": [-1.1, -0.9, -0.7], "optB88-vdW": [-4.1, -3.4, -2.9], "RPBE": [-62.4, -51.5, -43.9], "range": [61.3, 50.6, 43.2], "range_without_RPBE": [5.1, 4.2, 3.6]}}, "in_rev-vdW-DF2": {"bonded": "Mo to 3 Mo; N to 1 Mo (×3); H to 1 Mo", "bonded_on_the_clean_face": "Mo to 4 Mo; N to 1 Mo (×4)", "bonds_to_the_slab_Å": {"Mo1–Mo(s)": [2.91, 2.99, 3.03], "N29–Mo(s)": [2.07], "H33–Mo(s)": [2.15], "N34–Mo(s)": [2.2], "N43–Mo(s)": [2.21]}, "own_bonds_Å": {"C2–C6": 1.54, "C6–C7": 1.54, "C6–C11": 1.54, "Mo1–N15": 1.8, "C6–N15": 1.45, "C16–C20": 1.52, "C20–C21": 1.54, "C20–C25": 1.54, "Mo1–N29": 1.93, "C20–N29": 1.49, "Mo1–N34": 2.08, "C30–N34": 1.45, "N34–C35": 1.46, "Mo1–N43": 2.1, "C39–N43": 1.47, "N43–C44": 1.48}, "bader_charge_e": -0.85, "bader_charges_e": {"Mo1": 1.72, "C2": 0.03, "C6": 0.39, "C7": 0.03, "C11": 0.02, "N15": -1.04, "C16": 0.0, "C20": 0.34, "C21": 0.01, "C25": 0.01, "N29": -1.14, "C30": 0.28, "N34": -1.1, "C35": 0.26, "C39": 0.28, "N43": -1.1, "C44": 0.29}, "work_function_eV": {"the_layer_alone": 3.71, "with_it": 3.0}, "wavenumbers_cm-1": "41 53 64 90 100 102 107 115 126 141 150 181 188 191 200 203 221 225 236 237 253 267 271 279 282 288 295 299 311 314 333 341 360 366 369 386 406 422 433 469 482 488 500 508 524 531 545 556 603 778 785 887 889 893 900 910 918 923 928 937 995 998 1004 1005 1006 1011 1050 1052 1074 1085 1103 1109 1138 1144 1172 1179 1182 1184 1188 1195 1215 1302 1306 1327 1335 1336 1336 1351 1356 1366 1367 1378 1385 1387 1388 1398 1414 1416 1423 1423 1427 1430 1430 1441 1443 1445 1446 1461 1462 1469 1485 2477 2572 2750 2831 2840 2873 2895 2905 2917 2925 2937 2938 2941 2944 2946 2960 2992 2996 3000 3007 3007 3012 3020 3021 3024 3026 3027 3032 3055 3060", "to_the_nearest_spectators_Å": ["H18–H(l) 1.95", "H41–H(l) 1.98", "H37–H(l) 2.08"], "structure_Å": "Mo1 0.00 0.00 2.60; C2 -0.88 0.94 6.47; H3 -1.28 0.79 7.49; H4 -1.50 1.70 5.97; H5 0.14 1.34 6.56; C6 -0.90 -0.38 5.69; C7 0.03 -1.39 6.40; H8 0.00 -2.37 5.91; H9 -0.28 -1.51 7.45; H10 1.07 -1.03 6.39; C11 -2.34 -0.95 5.70; H12 -2.43 -1.84 5.07; H13 -3.06 -0.20 5.34; H14 -2.63 -1.22 6.73; N15 -0.41 -0.15 4.35; C16 3.45 2.61 2.87; H17 3.07 3.43 2.21; H18 4.15 1.98 2.30; H19 4.00 3.09 3.69; C20 2.28 1.81 3.41; C21 2.83 0.77 4.41; H22 2.00 0.24 4.89; H23 3.44 1.26 5.18; H24 3.46 0.04 3.88; C25 1.38 2.81 4.15; H26 1.93 3.27 4.99; H27 0.49 2.31 4.56; H28 1.07 3.62 3.48; N29 1.55 1.12 2.32; C30 -2.91 0.65 2.55; H31 -3.09 0.87 3.62; H32 -2.97 -0.44 2.38; H33 -3.78 1.17 2.02; N34 -1.63 1.18 2.10; C35 -1.53 2.56 2.57; H36 -1.71 2.65 3.66; H37 -2.33 3.19 2.08; H38 -0.54 2.97 2.33; C39 1.43 -2.46 2.82; H40 2.24 -1.80 2.45; H41 1.68 -3.48 2.49; H42 1.44 -2.43 3.93; N43 0.13 -2.07 2.28; C44 -0.90 -2.90 2.92; H45 -0.76 -2.91 4.01; H46 -1.91 -2.52 2.68; H47 -0.84 -3.94 2.53; Mo(s) -0.16 -1.68 0.12; Mo(s) -1.04 0.82 0.01; Mo(s) 1.68 0.94 0.26; Mo(s) -3.80 0.88 -0.11; H(l) 5.63 1.01 3.10; H(l) 1.10 -5.29 3.03; H(l) -3.89 4.11 3.11"}, "run_times": ["a search for a fragment's layers with the learned potential PET-MAD (226 atoms): 4,236 s on 16 vCPUs (AMD EPYC).", "anneals by molecular dynamics, and relaxations with a learned potential, and not DFT (156 atoms): 129 s on one shared H100.", "relaxations with a learned potential, and not DFT, 2 runs (156 to 203 atoms): 2 to 4 s each on one shared H100.", "rev-vdW-DF2 relaxation of a slab in our DFT code, 11 runs (156 to 203 atoms): 178 to 1,998 s each on 16 vCPUs (AMD EPYC, Intel Xeon).", "a run of our DFT code that needed more memory, 3 runs (156 atoms): 180 to 284 s each on 16 vCPUs (AMD EPYC).", "rev-vdW-DF2 single point on a slab in our DFT code, with a search for lower electronic states, 5 runs (156 to 203 atoms): 275 to 1,196 s each on 32 vCPUs (AMD EPYC, Intel Xeon).", "a search for a fragment's poses with the learned potential PET-MAD (147 atoms): 1,526 s on 16 vCPUs (AMD EPYC).", "a search for a fragment's poses among spectators with the learned potential PET-MAD (203 atoms): 2,500 s on 16 vCPUs (AMD EPYC).", "r²SCAN+rVV10 single point on a slab in our DFT code, with a search for lower electronic states, 2 runs (156 atoms): 425 to 1,449 s each on 16 vCPUs (AMD EPYC, Intel Xeon).", "optB88-vdW single point on a slab in our DFT code, with a search for lower electronic states, 2 runs (156 atoms): 170 to 249 s each on 16 vCPUs (AMD EPYC).", "RPBE single point on a slab in our DFT code, with a search for lower electronic states, 2 runs (156 atoms): 150 to 523 s each on 16 vCPUs (AMD EPYC, Intel Xeon).", "rev-vdW-DF2 single point on a slab in our DFT code, with a search for lower electronic states, 2 runs (156 atoms): 89 to 436 s each on 16 vCPUs (AMD EPYC, Intel Xeon).", "rev-vdW-DF2 force constants of an adsorbate by finite differences in our DFT code, 8 runs (203 atoms): 2,138 to 6,582 s each on 16 vCPUs (AMD EPYC, Intel Xeon).", "r²SCAN+rVV10 single point on a slab in our DFT code, with a search for lower electronic states, 2 runs (203 atoms): 661 to 897 s each on 32 vCPUs (Intel Xeon).", "optB88-vdW single point on a slab in our DFT code, with a search for lower electronic states, 2 runs (203 atoms): 95 to 106 s each on 32 vCPUs (AMD EPYC).", "RPBE single point on a slab in our DFT code, with a search for lower electronic states, 2 runs (203 atoms): 101 to 295 s each on 32 vCPUs (Intel Xeon).", "rev-vdW-DF2 relaxation with a molecule's height held in our DFT code, with the learned potential PET-MAD choosing the steps, 2 runs (203 atoms): 1,671 to 2,007 s each on 16 vCPUs (Intel Xeon)."]}